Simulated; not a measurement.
{"formula": "Sr2PtIrN2", "space_group": "Pmmm", "property": "orbital make-up of the electronic states", "method": {"name": "r²SCAN, with Löwdin's projections of the states", "program": "our DFT code", "known_error": "In our tests on 61 crystals, our DFT code and VASP agreed within 0.05 eV on a centre and 1 point on a share nine times in ten, but another choice of orbitals often changes a share by 10 to 60% of itself, and typically moves a centre by 0.1 eV, or by 0.3 for an early metal's d and 0.7 for a metal's p."}, "notes": ["Our DFT code projects the states on free atoms' orbitals, made orthogonal by Löwdin's method, and our own script averages over energy, so counts and shares are approximate.", "A shell's centre is the mean energy of the middle 80% of its filled states, over all its element's atoms, and its marks are the means around their 10% and 90% points. Its count includes its share of the bonds, so a formally empty shell has one too.", "What a shell has below the lowest energy that is counted, as in the 2s bands of N, O and F, is left out, so its count can be short.", "Energies are from the Fermi level, and states are counted down to −12 eV. A shell may have gaps between its marks, so its centre is a mean and needn't be a level. Weight in a distant band can pull a mark far out, and the centre too.", "Densities of states are of both spins, and are converged to about 5%, except beside narrow peaks and in dips. Those at the Fermi level are averaged over about 0.1 eV, so beside a steep edge they take in its tail.", "The rest of the states lies in shells that aren't named, such as most elements' outer s, or in no orbital, as between the atoms. Most metals' empty p shells aren't projected on, so their neighbours' counts and shares take in part of that weight.", "The empty d shell of Sr is projected on for the shares, and not for the counts.", "The d shell of Sr is wide enough to take in part of the neighbours' states, so its weight at the Fermi level can be too high.", "These states are calculated without spin–orbit coupling, which would split Ir 5d and Pt 5d."], "values": {"filled_shells": {"Pt 5d": {"electrons_per_atom": 8.6, "centre_eV": -3.77, "lower_mark_eV": -6.2, "upper_mark_eV": -1.9}, "Ir 5d": {"electrons_per_atom": 7.8, "centre_eV": -2.58, "lower_mark_eV": -5.9, "upper_mark_eV": -1.1}, "N 2p": {"electrons_per_atom": 4.3, "centre_eV": -4.78, "lower_mark_eV": -7.5, "upper_mark_eV": -1.6}}, "states_at_the_fermi_level_per_eV_per_atom": 0.28, "mean_states_per_eV_per_atom_in_ranges_from_the_fermi_level": {"−1.5 to 0 eV": 0.36, "−0.3 to 0 eV": 0.28, "0 to 0.3 eV": 0.29, "0 to 1.5 eV": 0.29}, "shares_at_the_fermi_level_percent": {"N 2p": 30, "Ir 5d": 24, "Pt 5d": 21, "Sr 4d": 19, "the rest": 6}, "states_at_the_fermi_level_per_eV_per_atom_of_its_element": {"Sr 4d": 0.16, "Pt 5d": 0.35, "Ir 5d": 0.4, "N 2p": 0.25}}, "structure": {"cell": {"a": 3.757, "b": 3.818, "c": 7.815}, "sites": [["Sr", "2q", 0, 0, 0.2522], ["Pt", "1f", 0.5, 0.5, 0], ["Ir", "1h", 0.5, 0.5, 0.5], ["N", "1b", 0.5, 0, 0], ["N", "1g", 0, 0.5, 0.5]], "relaxed_in": "r²SCAN", "starting_structure": "a calculated one from the Open Quantum Materials Database"}, "ground_state": {"method": "r²SCAN", "program": "our DFT code", "energy_above_hull_meV_per_atom": 0, "magnetic_order": "none"}, "notes_on_the_results": {"notes": ["Within 1.5 eV of the Fermi level the density of states, per eV and atom and averaged over about 0.1 eV, is highest (0.65) at the lower end of that range. Within 1.5 eV of the Fermi level it is lowest (0.21) at +1.15 eV."]}, "run_times": {"this_property": ["Our DFT code, r²SCAN single point with density of states, 2 runs (6 atoms, 450 k-points, 2,754-point k-mesh for the density of states): 13 to 15 s each on 16 vCPUs (AMD EPYC).", "Of these, the runs added for the analysis of the shells (methods run: r²SCAN) used 4.0 vCPU-minutes.", "Of these, the runs added for the analysis of the Fermi level (methods run: r²SCAN) used 3.5 vCPU-minutes.", "A calculation may also rest on runs that weren't added for it."]}}